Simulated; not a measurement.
{"material": "amorphous Si₇₈Mg₂₂ oxynitride with 62% N", "family": "silicate glasses and oxynitrides", "design": {"base": "Si", "second": "Mg", "second_percent": 22, "third": null, "third_percent": 0, "fourth": null, "fourth_percent": 0, "nitrogen": 62}, "nominal_atomic_percent": {"Mg": 9.33, "N": 35.72, "O": 21.89, "Si": 33.07}, "method": "One cell of this glass, which learned potentials quenched from the melt and DFT then relaxed. One cell's values scatter about the glass's. Springs kept the hot anions from pairing. So fast a quench leaves more disorder than a real glass has, and the composition may really crystallise or unmix. VASP then calculated the cells in r²SCAN+rVV10 at one k-point, without spin. A cell counts as relaxed if no force is over 0.15 eV/Å. A learned potential proposes how the ions follow a strain or a field, and directions in which it slides are pinned. That can leave one cell's modulus a fifth too high. The moduli are Voigt's averages, an upper bound. Neighbours are counted within 1.32 times the cation's usual distance to its three nearest anions, and their means are over the cations. The mean bond length averages each kind of bond's median. The formation energy is from the elements' crystals and molecules, whose runs had their own cutoff and k-meshes, with no correction. The electrons' responses are plain r²SCAN's. The spectrum is of independent electrons on a finer mesh, with the empty bands raised by HSE06's shift. Tauc's line is fitted where α is 30,000 to 200,000 per cm, and no gap is given where it ends well below the cells' lowest transitions. The index is at 633 nm, from ε∞ in a finite field, with that spectrum's dispersion.", "check_against_measurements": {"summary": "Against measurements on dense films and bulk glasses of oxides and oxynitrides, this method's mean error, and its root-mean-square error in a change, were: density 1% low and 5% (45 cases); Young's modulus 18% low and 21% (29 cases); index 1% high and 3% (34 cases); dielectric constant κ 3% low and 37% (76 cases); Tauc gap 13% low and 23% (31 cases, and 1 with no value). Over amorphous materials of all sorts, they were 1% high and 2% for 50 bond lengths, and 1% high and 13% for 53 coordination numbers. No formation energy or thermal conductivity was compared.", "properties": {"density": {"bar": "met", "least_change_taken_as_resolved": "12%"}, "Young's modulus": {"bar": "missed, with an error in a change of 21% (23% among films), against a bar of 11% and 64% for predicting no change", "least_change_taken_as_resolved": "26%"}, "refractive index": {"bar": "missed, with an error in a change of 4.1% among films, against a bar of 3.5% and 19% for predicting no change", "least_change_taken_as_resolved": "7%"}, "dielectric constant κ": {"bar": "missed, with an error in a change of 37% (45% among films), against a bar of 15% and 90% for predicting no change", "least_change_taken_as_resolved": "45%"}, "Tauc gap": {"bar": "missed, with an error in a change of 23%, against a bar of 9% and 39% for predicting no change", "least_change_taken_as_resolved": "26%"}, "mean bond length": {"bar": "missed, with an error in a change of 2.7% among films, against a bar of 2% and 22% for predicting no change", "least_change_taken_as_resolved": "4%"}, "mean coordination number": {"bar": "missed, with an error in a change of 13% (15% among films), against a bar of 10% and 69% for predicting no change", "least_change_taken_as_resolved": "17%"}}}, "atoms_in_the_cell": {"Mg": 10, "N": 36, "O": 22, "Si": 33}, "density_g_per_cm3": 2.887, "youngs_modulus_gpa": 179.426, "mean_coordination": 4.14, "mean_bond_length_angstrom": 1.797, "formation_energy_ev_per_atom": -1.779, "static_dielectric_constant": 7.603, "refractive_index": 1.849, "tauc_gap_ev": 4.979, "bulk_modulus_gpa": 123.85, "shear_modulus_gpa": 71.283, "electronic_dielectric_constant": 3.338, "hse06_gap_between_levels_at_gamma_ev": 3.685, "failures": [], "structure_from_the_learned_potential": {"cubic_cell_side_angstrom": 10.533, "positions_angstrom": {"Mg": [[2.452, 4.289, 5.599], [3.676, 9.097, 0.47], [1.205, 4.629, 9.328], [0.056, 3.545, 2.926], [10.142, 4.352, 5.463], [10.33, 9.083, 5.366], [1.539, 0.091, 10.06], [6.008, 0.125, 1.217], [3.879, 2.144, 3.232], [9.387, 0.258, 1.012]], "N": [[1.017, 3.114, 4.739], [10.512, 6.013, 3.245], [2.983, 8.753, 2.255], [10.057, 1.525, 2.638], [5.925, 0.891, 9.245], [4.841, 4.893, 7.618], [3.088, 3.931, 9.969], [1.952, 0.537, 3.694], [0.747, 7.357, 0.987], [6.124, 7.172, 6.43], [7.851, 1.649, 4.404], [2.67, 5.891, 4.186], [3.797, 9.427, 4.946], [7.862, 5.243, 7.221], [7.825, 7.203, 10.047], [0.56, 6.488, 8.815], [4.111, 4.351, 1.995], [7.892, 0.845, 7.031], [5.042, 0.576, 2.831], [8.014, 6.913, 4.877], [8.133, 7.192, 2.395], [2.227, 8.688, 9.537], [8.677, 4.388, 3.941], [1.114, 8.385, 3.908], [9.142, 7.719, 7.318], [1.161, 4.485, 1.252], [3.715, 10.089, 7.736], [7.089, 3.383, 8.536], [7.392, 9.207, 8.79], [8.286, 1.344, 9.832], [0.448, 6.219, 5.838], [10.313, 0.711, 5.437], [0.78, 10.072, 1.376], [5.45, 0.547, 5.644], [6.571, 3.225, 5.8], [6.324, 8.757, 3.871]], "O": [[10.369, 1.18, 8.109], [6.634, 5.336, 1.034], [2.218, 4.153, 7.54], [5.387, 6.045, 3.935], [7.786, 9.875, 1.674], [3.443, 7.329, 7.318], [6.048, 2.824, 0.562], [0.381, 1.617, 10.531], [9.306, 5.405, 0.913], [10.066, 8.883, 9.621], [2.603, 1.21, 6.061], [8.948, 9.659, 3.896], [9.336, 3.087, 6.768], [5.329, 7.231, 9.004], [4.005, 3.686, 4.519], [6.365, 3.489, 2.983], [9.775, 3.636, 9.149], [4.096, 2.264, 8.105], [3.465, 0.512, 10.233], [5.578, 8.923, 0.358], [1.213, 8.559, 7.032], [2.309, 2.225, 1.794]], "Si": [[6.815, 1.493, 5.802], [5.774, 4.088, 1.606], [5.25, 10.109, 4.112], [6.347, 4.203, 7.18], [0.258, 5.833, 1.549], [7.863, 6.803, 6.557], [2.695, 8.671, 7.908], [6.769, 2.302, 9.766], [6.401, 8.163, 9.763], [2.688, 3.796, 1.045], [9.852, 1.984, 9.451], [1.379, 1.522, 5.002], [9.492, 1.413, 6.752], [8.812, 6.079, 3.625], [4.231, 0.809, 8.86], [1.214, 6.64, 4.327], [0.31, 7.083, 7.253], [8.753, 8.185, 8.949], [8.606, 3.957, 8.014], [3.562, 3.814, 8.383], [0.833, 7.777, 9.873], [7.781, 8.832, 2.924], [2.616, 9.413, 3.76], [1.311, 8.583, 2.047], [6.255, 7.221, 4.674], [7.952, 6.307, 0.935], [4.013, 5.085, 3.663], [7.393, 0.305, 8.585], [9.258, 0.809, 3.954], [1.158, 0.991, 2.235], [3.856, 0.133, 6.128], [7.391, 3.342, 4.221], [4.902, 6.652, 7.549]]}}, "structure_relaxed_by_dft": {"cubic_cell_side_angstrom": 10.523, "positions_angstrom": {"Mg": [[2.456, 4.271, 5.594], [3.669, 9.095, 0.47], [1.212, 4.617, 9.326], [0.051, 3.54, 2.922], [10.142, 4.348, 5.454], [10.313, 9.065, 5.36], [1.53, 0.091, 10.026], [6.008, 0.114, 1.208], [3.869, 2.134, 3.234], [9.386, 0.244, 1.012]], "N": [[1.018, 3.108, 4.725], [10.509, 5.986, 3.241], [2.973, 8.739, 2.254], [10.046, 1.519, 2.633], [5.919, 0.879, 9.26], [4.829, 4.896, 7.61], [3.095, 3.923, 9.961], [1.96, 0.543, 3.688], [0.731, 7.348, 0.992], [6.116, 7.157, 6.42], [7.843, 1.652, 4.398], [2.668, 5.879, 4.188], [3.797, 9.42, 4.939], [7.851, 5.251, 7.237], [7.82, 7.196, 10.038], [0.556, 6.476, 8.807], [4.099, 4.355, 1.995], [7.889, 0.853, 7.026], [5.046, 0.585, 2.822], [8.004, 6.901, 4.871], [8.137, 7.192, 2.39], [2.225, 8.672, 9.527], [8.675, 4.383, 3.942], [1.106, 8.373, 3.904], [9.138, 7.718, 7.305], [1.151, 4.471, 1.225], [3.72, 10.076, 7.737], [7.079, 3.373, 8.526], [7.379, 9.19, 8.767], [8.281, 1.346, 9.826], [0.442, 6.212, 5.831], [10.304, 0.703, 5.431], [0.785, 10.065, 1.362], [5.446, 0.554, 5.64], [6.568, 3.231, 5.792], [6.318, 8.75, 3.86]], "O": [[10.364, 1.177, 8.111], [6.607, 5.354, 1.038], [2.208, 4.137, 7.536], [5.387, 6.036, 3.928], [7.782, 9.865, 1.66], [3.433, 7.323, 7.3], [6.038, 2.844, 0.559], [0.398, 1.634, 0.001], [9.284, 5.38, 0.924], [10.057, 8.878, 9.609], [2.582, 1.188, 6.077], [8.937, 9.646, 3.889], [9.334, 3.088, 6.763], [5.318, 7.221, 8.996], [4.009, 3.675, 4.518], [6.366, 3.498, 2.972], [9.767, 3.642, 9.148], [4.114, 2.266, 8.092], [3.447, 0.523, 10.226], [5.57, 8.913, 0.358], [1.211, 8.555, 7.021], [2.308, 2.231, 1.794]], "Si": [[6.81, 1.499, 5.797], [5.756, 4.097, 1.605], [5.247, 10.106, 4.103], [6.336, 4.205, 7.174], [0.253, 5.817, 1.544], [7.858, 6.798, 6.55], [2.693, 8.663, 7.899], [6.755, 2.301, 9.761], [6.393, 8.15, 9.752], [2.684, 3.788, 1.042], [9.847, 1.992, 9.453], [1.38, 1.517, 4.999], [9.49, 1.41, 6.747], [8.808, 6.07, 3.621], [4.227, 0.811, 8.857], [1.211, 6.629, 4.322], [0.31, 7.074, 7.245], [8.743, 8.174, 8.936], [8.595, 3.958, 8.012], [3.562, 3.81, 8.375], [0.83, 7.764, 9.866], [7.773, 8.823, 2.914], [2.612, 9.397, 3.759], [1.301, 8.575, 2.044], [6.247, 7.218, 4.667], [7.94, 6.302, 0.937], [4.011, 5.078, 3.662], [7.383, 0.299, 8.574], [9.247, 0.809, 3.95], [1.161, 0.995, 2.226], [3.858, 0.133, 6.129], [7.384, 3.344, 4.216], [4.892, 6.646, 7.537]]}}, "run_times": ["melt and quench on the learned potential PET-MAD-S 1.6 (with VASP's single points, to correct its pressure), 6 runs (99 to 102 atoms): 3,018 to 4,022 s each on 4 vCPUs (Intel Xeon).", "r²SCAN+rVV10 relaxation in VASP, 6 runs (99 to 102 atoms): 152 to 387 s each on 16 vCPUs (AMD EPYC, Intel Xeon).", "r²SCAN response to a field in VASP, 4 runs (99 to 102 atoms): 890 to 1,543 s each on 16 vCPUs (AMD EPYC, Intel Xeon).", "r²SCAN+rVV10 force constants in VASP, 4 runs (99 to 102 atoms): 345 to 666 s each on 16 vCPUs (AMD EPYC, Intel Xeon).", "r²SCAN+rVV10 elastic constants in VASP, 6 runs (99 to 102 atoms): 526 to 995 s each on 16 vCPUs (AMD EPYC, Intel Xeon).", "HSE06 levels in VASP, 4 runs (99 to 102 atoms): 74 to 169 s each on 16 vCPUs (AMD EPYC, Intel Xeon).", "r²SCAN optical spectrum in VASP, 4 runs (99 to 102 atoms): 458 to 578 s each on 16 vCPUs (AMD EPYC, Intel Xeon)."]}